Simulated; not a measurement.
{"formula": "KAg2IrF8", "space_group": "P2/m", "property": "relaxed structure and formation energy", "method": {"name": "r²SCAN", "program": "Our DFT code, and our DFT code for spin–orbit coupling, in r²SCAN's locally collinear form", "known_error": "On oxides and halides in our tests, it missed measured formation enthalpies by 0.07 eV per atom and volumes by 1% on average. Its competing phases and elements may have used any of our builds. Put on one zero, their energies agreed within 0.13 meV per atom in nine of ten, but about one magnetic run in fifty ended in another state."}, "notes": ["A learned potential took the relaxation's first steps, and DFT finished it. No distortion of lower symmetry was looked for, except any that an order of spins or orbitals brings, so the crystal may be unstable against one.", "The values with spin–orbit coupling rest on a further run, with no atom moved and the spins started along c. All the others leave it out. In our tests on six compounds, our DFT code and VASP differed by 0.01 eV per atom on average in the coupling's effect on the formation energy.", "The hull is built from a list of measured and predicted phases of these elements, in the same method. Most of those were relaxed by a learned potential and then loosely by DFT, which in a few left the potential's cell as it was.", "In our tests the cohesive energies of 22 transition metals missed by 0.4 eV per atom on average, and a compound carries its elements' errors in proportion.", "A label such as F1 counts that element's sites, in the structure's order.", "The formation energy is relative to bcc K, fcc Ag, fcc Ir and F₂ molecules.", "Our list of phases has no other structure of this formula, so none was compared.", "Without a U, r²SCAN can turn an insulating oxide or halide with moments into a metal.", "The magnetic orders were compared without spin–orbit coupling, which is strong on Ir, and can change which is lowest.", "r²SCAN can give a metal moments that are too large, or that the real one lacks, and can choose the wrong order."], "caution": "Some of these results are doubtful; see the notes after them.", "values": {"formation_energy_eV_per_atom": -1.761, "energy_above_hull_meV_per_atom": 51, "cohesive_energy_eV_per_atom": 3.49, "band_gap_eV": 0.0, "states_at_fermi_level_per_eV_per_atom": 0.13, "unenhanced_sommerfeld_coefficient_mJ_per_K2_per_mol_of_atoms": 0.31, "density_g_per_cm3": 5.57, "volume_Å3_per_atom": 14.88, "magnetic_order": "ferromagnetic", "kind_of_order_is_decided_in_this_method": true, "net_moment_μB_per_formula_unit": 2.0, "formation_energy_with_spin_orbit_eV_per_atom": -1.78, "band_gap_with_spin_orbit_eV": 0.0, "states_at_fermi_level_with_spin_orbit_per_eV_per_atom": 0.16, "dimensions_of_bonding": 3, "is_polar": false, "nearest_neighbours_Å": {"Ir–F": 1.92, "Ag–F": 2.2, "K–F": 2.58}, "neighbours": {"K": "8 F (2 at 2.58, 4 at 2.67 and 2 at 2.78 Å)", "Ag": "6 F (2 at 2.20, 2 at 2.39 and 2 at 2.60 Å) [2 more F at 2.92 Å]", "Ir": "6 F (4 at 1.92 and 2 at 1.98 Å) [IrF₆ octahedron, angles 82 to 98°]", "F1": "2 Ag at 2.20 Å (110° apart) and 2 K at 2.58 and 2.78 Å", "F2": "1 Ir at 1.98 Å and 2 Ag at 2.39 Å", "F3": "1 Ir at 1.92 Å, 1 Ag at 2.60 Å and 1 K at 2.67 Å"}, "shortest_distances_of_other_pairs_Å": {"Ag–Ag": 3.6, "K–Ir": 3.7, "K–Ag": 3.71, "Ag–Ir": 3.76}, "lowest_mixture_of_other_formulas": [{"formula": "Ag6IrF12", "space_group": "R-3", "share_of_atoms": 0.528, "formation_energy_eV_per_atom": -1.383, "structure_is_from": "OQMD"}, {"formula": "K2IrF6", "space_group": "P-3m1", "share_of_atoms": 0.25, "formation_energy_eV_per_atom": -2.426, "structure_is_from": "the Materials Project"}, {"formula": "KIrF6", "space_group": "R-3", "share_of_atoms": 0.222, "formation_energy_eV_per_atom": -2.138, "structure_is_by_analogy": true}], "energy_above_that_mixture_meV_per_atom": 51}, "structure": {"cell": {"a": 4.544, "b": 7.393, "c": 5.38, "beta": 98.87}, "sites": [["K", "1a", 0, 0, 0], ["Ag", "2l", 0.5, 0.2437, 0.5], ["Ir", "1b", 0, 0.5, 0], ["F", "2m", 0.4766, 0, 0.7318], ["F", "2n", 0.3827, 0.5, 0.2324], ["F", "4o", 0.0946, 0.3127, 0.7779]], "relaxed_in": "r²SCAN", "before_relaxation": {"source": "a calculated one from the Alexandria database", "space_group": "P2/m", "cell": {"a": 4.707, "b": 7.541, "c": 5.517, "beta": 97.96}, "sites": [["K", "1a", 0, 0, 0], ["Ag", "2l", 0.5, 0.2417, 0.5], ["Ir", "1b", 0, 0.5, 0], ["F", "2m", 0.496, 0, 0.737], ["F", "2n", 0.3613, 0.5, 0.2328], ["F", "4o", 0.1134, 0.3143, 0.7882]]}}, "notes_on_the_results": {"notes": ["The states at the Fermi level are averaged over about 0.1 eV. Its bands overlap so little that this average may be what gives it most of them, so they and the Sommerfeld coefficient are only rough.", "Through its 6 F, Ag shares edges with 2 Ag, and corners with 4 Ir. Through its 6 F, Ir shares corners with 8 Ag. That count leaves out K.", "It has no gap, as the valence and conduction bands overlap, by at least 0.17 eV.", "With spin–orbit coupling it has no gap, as the valence and conduction bands, of both spins together, overlap by at least 0.15 eV. Without it there is none, as they overlap by at least 0.17 eV. The two overlaps come from different k-points, so a change in them needn't all be the coupling's.", "Spin–orbit coupling takes its largest spin moment from 0.57 to 0.30 μB.", "With the coupling, single spins ended up to 67° from their starting order and axis, so its changes include that.", "With spin–orbit coupling, Ir's spin density can point many ways within each atom, and r²SCAN has no unique form for that. The run with it takes the locally collinear form, which follows the spin's direction at each point. The gap and Ir's spin can depend strongly on that choice, and on the code. The projected form, which is our DFT code's default and takes only the spin along one axis, tends to give narrower gaps, and the multicollinear form wider ones. None is known to be the most accurate. We haven't tested this form's energies or densities of states against another code."]}, "run_times": {"relaxation_and_ground_state": ["The learned potential PET-MAD, first guess at the structure, which DFT may not use (12 atoms): 11 s on 4 vCPUs (Intel Xeon).", "Our DFT code, r²SCAN single point, 12 runs (12 atoms): from 18 s (120 k-points, light settings) to 91 s (120 k-points, spin-polarised, light settings) on 4 vCPUs (Intel Xeon), summing to 6.9 min.", "Our DFT code, r²SCAN single point, 19 runs (spin-polarised): from 10 s (24 atoms, 60 k-points, light settings) to 57 s (12 atoms, 576 k-points) on 16 vCPUs, summing to 7.8 min.", "Our DFT code, r²SCAN relaxation, 5 runs (spin-polarised): from 36 s (12 atoms, 224 k-points, 6 steps) to 4.9 min (48 atoms, 144 k-points, 2 steps) on 16 vCPUs, summing to 13 min.", "Our DFT code, r²SCAN single point with band energies, 3 runs (12 atoms, 576 k-points, spin-polarised): from 26 s (bands at 20 k-points) to 2.3 min (bands at 368 k-points) on 16 vCPUs (Intel Xeon), summing to 3.5 min.", "Our DFT code, r²SCAN single point with band energies (12 atoms, 126 k-points, bands at 21 k-points, with the density of states on a finer mesh, spin-polarised): 4.6 min on 4 vCPUs (Intel Xeon).", "Our DFT code, r²SCAN+SOC single point with band energies (12 atoms, 126 k-points, bands at 21 k-points, with a search for the band edges over many further k-points, with the density of states on a finer mesh): 70 min on 4 vCPUs (Intel Xeon).", "Together these used 12 vCPU-hours."]}}